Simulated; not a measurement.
{"stack_from_the_bottom_up": "Si-terminated NiSi2(111) | about 7.5 C atoms per nm² | Si-terminated NiSi2(111)", "subject": "The electrical resistance and the adhesion of a join that holds foreign atoms, such as an etch, a precursor or the air leaves, as at the floor of a via in a chip's wiring.", "series": ["Conductors on both sides of about 7.5 C atoms per nm² (what changes is the conductor)", "About 7.5 foreign atoms per nm² between two crystals of Si-terminated NiSi2(111) (what changes is their element)"], "method": {"structure": "Plane-wave PAW r²SCAN in our DFT code, at 0 K, with a smooth cutoff centred on 480 eV and no spin–orbit coupling. The slab has 122 atoms and 63 Å², with vacuum beyond it and a dipole correction. Its crystals share one plane lattice, at which each bulk was relaxed along the normal. Each lead's outer planes keep that bulk's spacing, and the upper ones move as one block. The rest was relaxed with 14 k-points in the plane and 0.2 eV of Gaussian smearing, without spin.", "search": "The learned potentials PET-MAD-XS and PET-MAD proposed forms, in 2,115 relaxations and short anneals. Those varied each crystal's translation and twin, the foreign atoms' places, those of a compound's unlike atoms, and the number of each lead's atoms at its face (by whole formula units), which come from or go to its bulk. The first, independent searches ended 0.01, 0.15, 0.45 and 0.47 J/m² over PET-MAD's lowest, and others went on from their forms, so a lower one may well exist. r²SCAN relaxed 13 forms, and the lowest that kept both leads' crystals whole is given. The faces, their orientation and the repeat were chosen, and the foreign atoms were kept at the join and from forming a gas's molecules, so their loss wasn't tried.", "resistance": "Landauer transmission at zero bias between two semi-infinite perfect crystals, from plane-wave PAW DFT in our DFT code, in r²SCAN, PBEsol and LAK (the meta-GGA of Lebeda, Aschebrock and Kümmel), all on one structure. The junction's potential comes from a slab of 212 atoms, with about 15 Å or more of each crystal, k-points that span 38 Å or more, a Gaussian smearing of 0.1 eV and no search for lower electronic states. Each crystal's potential comes from a bulk run of its own. The plane waves fade out smoothly around 480 eV in r²SCAN, 390 eV in PBEsol and 570 eV in LAK. The conductance per area, G, is averaged over the electrons' energies at 300 K, with the atoms at rest, and is summed over 82 inequivalent k-points in r²SCAN, on a fixed mesh of 16×10. With G₁ and G₂ the perfect crystals' ballistic conductances, the specific resistance is 1/G − (1/G₁ + 1/G₂)/2, a formula that takes the arriving electrons' directions to be randomised. 1 fΩ m² is 10⁻¹⁵ Ω m².", "adhesion": "The work of separation is the least that was found for a cut at the join, with the foreign atoms free to take any place on either face, so a fast crack may need more. The leads' atoms only relax after each such move, though that can rebuild a face. None comes from or goes to the bulk on parting, so the faces keep any vacancies of the join. The potentials relaxed 692 partings, and r²SCAN their best 6. Those came from two independent searches, whose works agreed within 0.01 J/m². They tried other places for the foreign atoms only in cuts that ran among them or within about a plane of the nearest, though then from any depth, and only relaxed the other cuts. Each half keeps the stack's plane lattice, and was shaken and relaxed by r²SCAN, with no other search for reconstructions. The energies are single points with 28 k-points and 0.15 eV of smearing, extrapolated to none, each with a search for lower electronic states, which tries other magnetic orders in r²SCAN only. PBEsol and RPBE use r²SCAN's structures, scaled evenly to their own mean volume of the two leads."}, "checks_and_errors": {"resistance": "This method missed its lab check. On sharp joins of 27 pairs of elemental metals, the main method differed from the resistances measured in cold, mostly sputtered multilayers by a factor of 1.8 on average, with 16 too high, and several off by over threefold. A magnet counted by a quarter of the sum of its two spins' resistances. Without the 4 pairs that mix most in those samples the mean factor was 1.6. Where two pairs' measurements differ by over 75%, it ordered them rightly 83% of the time. Through a layer of h-BN it was many orders of magnitude under the one measurement, whose transferred sheet may not have been in clean contact. We found no usable measurement for a conducting liner, a residue or a compound's join. As a second code, SIESTA with TBtrans repeated 88 of our smaller junctions in PBEsol, on the same structures and by the same formula. Of those, 53 had a liner or residue, and 81 were drawn at random. It gave no result on 2 more. It hadn't finished 2 more. Our DFT code's whole resistance differed from SIESTA's by a median 1.9%, and by at most 17%.", "adhesion": "Works of adhesion missed our lab check, on 12 similar pairs, nearly all with Cu. Clean cells at 0 K differed from the measurements, most of which were made hot, by 99% of their size on average (10 too high).", "our_tests_of_these_stacks": "In 12 stacks, longer leads with refined k-points moved the resistance by under 4%, but by 9% through graphene. In eight, denser k-points moved the work by under 1%. The structure is far less sure. Nearly tied forms have differed twofold in resistance. In ten such joins a repeat of 1.6 to 2 times the area, with nearly the same amount, changed the resistance by a median 11% and by up to 33%. It changed the work by a median 11% and by up to 43%, except that the weakest join's doubled. Those changes include any misses of the searches. In 12 drawn at random, a search of twice the effort from another seed ended over 0.01 J/m² lower twice and higher twice, by up to 0.09 J/m² (about 4% of a typical work). ", "limits": "A join with foreign atoms is in the lowest form that was found with the conductors' faces free to rearrange, and not as a process would leave it. Leads of one conductor are aligned or twinned, so their clean join has no ordinary grain boundary and little or no resistance, whereas two conductors' has its own. The repeat is too small for wide islands. Semilocal functionals can make an oxide or a halide conduct too well."}, "layers_in_r²SCAN": {"lower NiSi2": {"crystal": "fluorite", "surface_cells": 5, "principal_strains_in_the_plane_percent": [0.0, 0.0], "strain_along_the_normal_percent": 0.0}, "C": {"atoms": {"C": 5}, "atoms_per_nm2": 8.0, "range_of_their_heights_A": 2.07}, "upper NiSi2": {"crystal": "fluorite", "surface_cells": 5, "principal_strains_in_the_plane_percent": [0.0, 0.0], "strain_along_the_normal_percent": 0.0, "least_angle_between_its_closest_rows_and_those_of_the_crystal_below_deg": 0, "orientation": "the lower lead's"}, "the_conductor's_atoms_at_the_join_beyond_two_perfect_faces": -3}, "resistance": {"by_method": {"r²SCAN": {"specific_resistance_fOhm_m2": 3.18, "conductance_per_fOhm_m2": 0.2027, "perfect_crystal's_ballistic_conductance_per_fOhm_m2": 0.571, "percent_of_channels_reflected": 64.5, "change_in_the_resistance_on_every_other_k_point_percent": 0.7}, "PBEsol": {"specific_resistance_fOhm_m2": 2.73, "conductance_per_fOhm_m2": 0.2288, "perfect_crystal's_ballistic_conductance_per_fOhm_m2": 0.611, "percent_of_channels_reflected": 62.6, "change_in_the_resistance_on_every_other_k_point_percent": 1.7}, "LAK": {"specific_resistance_fOhm_m2": 3.53, "conductance_per_fOhm_m2": 0.1871, "perfect_crystal's_ballistic_conductance_per_fOhm_m2": 0.552, "percent_of_channels_reflected": 66.1, "change_in_the_resistance_on_every_other_k_point_percent": 2.6}}, "range_across_methods_as_percent_of_their_mean": 25.3, "what_it_adds_to_a_via_of_10_by_10_nm_in_r²SCAN_ohm": 31.8}, "adhesion": {"the weakest cut": {"work_of_separation_J_m2": {"r²SCAN": 2.04, "PBEsol": 2.15, "RPBE": 1.54}, "C_atoms_on_each_half": {"lower": 5, "upper": 0}, "outer_layers_of_each_relaxed_half_ending_at_its_face": {"lower": "5 Si / 8 Si + 5 C + 4 Ni (over 2.4 Å)", "upper": "5 Ni / 5 Si / 5 Si / 5 Ni / 5 Si"}, "work_functions_of_the_parted_faces_in_r²SCAN_eV": {"lower half": 4.84, "upper half": 4.63}}}, "other_low_forms": [{"upper_lead's_orientation": "turned by 180° about the normal from the given form's", "r²SCAN_energy_over_the_given_form_J_m2": 0.035, "the_conductor's_atoms_at_the_join_beyond_two_perfect_faces": 9, "r²SCAN_specific_resistance_fOhm_m2": 5.0}], "with_copper_for_comparison": {"Cu(111) | about 7.5 C atoms per nm² | Cu(111)": {"specific_resistance_fOhm_m2": {"r²SCAN": 0.567, "PBEsol": 0.557, "LAK": 0.581}, "work_of_separation_J_m2": {"r²SCAN": 2.4, "PBEsol": 2.69, "RPBE": 1.56}}}, "bonds_and_charges_in_r²SCAN": {"C": {"its_atoms": {"C": {"atoms": 5, "mean_bader_charge_e": -1.27}}, "their_neighbours": {"C-C": {"shortest_A": 1.41, "within_1.82_A": {"for_each_atom": 1.6, "mean_A": 1.46}}, "C-Si": {"shortest_A": 1.81, "within_2.24_A": {"for_each_atom": 1.8, "mean_A": 1.88}}, "C-Ni": {"shortest_A": 1.88, "within_2.47_A": {"for_each_atom": 0.4, "mean_A": 1.99}}}, "the_leads'_atoms_within_its_range_of_heights": {"Si": {"atoms": 6, "mean_bader_charge_e": 0.97}, "Ni": {"atoms": 4, "mean_bader_charge_e": -0.84}}, "the_leads'_atoms_that_it_touches_beyond_that_range": {"Si": {"atoms": 4, "mean_bader_charge_e": 1.1}}}, "the leads' deeper relaxed planes": {"lower NiSi2": {"Si": {"atoms": 10, "mean_bader_charge_e": 0.52}, "Ni": {"atoms": 5, "mean_bader_charge_e": -0.99}}, "upper NiSi2": {"Si": {"atoms": 15, "mean_bader_charge_e": 0.51}, "Ni": {"atoms": 5, "mean_bader_charge_e": -1.0}}}, "net_bader_charge_e_per_nm2": {"C": -10.1}}, "notes": ["From the bottom up, the repeat's layers of atoms around the C are 5 Si / 5 Ni / 5 Si / 8 Si + 5 C + 4 Ni (over 2.1 Å) / 10 Si + 5 Ni (over 1.8 Å), with 0.8, 0.8, 2.5 and 3.3 Å between their mean heights. Those foreign atoms have 4 bonds to each other. The plane there that the fewest bonds between the leads' atoms cross has 63% as many as in the lower crystal, counting a bond as fading from 2.4 to 2.68 Å."], "structure": {"about": "The relaxed slab. Its first 30 atoms and its next 30 are perfect crystal, which the lower and the upper lead continue.", "cell_A": [[6.5966, 0.0, 0.0], [-3.2983, 9.5214, 0.0], [0.0, 0.0, 40.0]], "atoms_A": [["Si", 2.199, 7.617, 11.164], ["Si", 5.497, 1.904, 11.164], ["Si", -1.099, 5.713, 11.164], ["Si", 2.199, 0.0, 11.164], ["Si", 2.199, 3.809, 11.164], ["Ni", 1.099, 5.713, 10.387], ["Ni", 4.398, 0.0, 10.387], ["Ni", 4.398, 3.809, 10.387], ["Ni", -2.199, 7.617, 10.387], ["Ni", 1.099, 1.904, 10.387], ["Si", 3.298, 5.713, 9.61], ["Si", 0.0, 0.0, 9.61], ["Si", 0.0, 3.809, 9.61], ["Si", 0.0, 7.617, 9.61], ["Si", 3.298, 1.904, 9.61], ["Si", 4.398, 0.0, 8.055], ["Si", 4.398, 3.809, 8.055], ["Si", -2.199, 7.617, 8.055], ["Si", 1.099, 1.904, 8.055], ["Si", 1.099, 5.713, 8.055], ["Ni", 0.0, 7.617, 7.277], ["Ni", 3.298, 1.904, 7.277], ["Ni", 3.298, 5.713, 7.277], ["Ni", 0.0, 0.0, 7.277], ["Ni", 0.0, 3.809, 7.277], ["Si", 2.199, 7.617, 6.5], ["Si", 5.497, 1.904, 6.5], ["Si", -1.099, 5.713, 6.5], ["Si", 2.199, 0.0, 6.5], ["Si", 2.199, 3.809, 6.5], ["Si", 2.343, 0.091, 25.432], ["Si", 2.343, 3.9, 25.432], ["Si", 2.343, 7.708, 25.432], ["Si", 5.641, 1.995, 25.432], ["Si", -0.956, 5.804, 25.432], ["Ni", 0.144, 0.091, 26.21], ["Ni", 0.144, 3.9, 26.21], ["Ni", 0.144, 7.708, 26.21], ["Ni", 3.442, 1.995, 26.21], ["Ni", 3.442, 5.804, 26.21], ["Si", 1.243, 1.995, 26.987], ["Si", 1.243, 5.804, 26.987], ["Si", 4.542, 0.091, 26.987], ["Si", 4.542, 3.9, 26.987], ["Si", -2.055, 7.708, 26.987], ["Si", 0.144, 7.708, 28.542], ["Si", 3.442, 1.995, 28.542], ["Si", 3.442, 5.804, 28.542], ["Si", 0.144, 0.091, 28.542], ["Si", 0.144, 3.9, 28.542], ["Ni", -2.055, 7.708, 29.319], ["Ni", 1.243, 1.995, 29.319], ["Ni", 1.243, 5.804, 29.319], ["Ni", 4.542, 0.091, 29.319], ["Ni", 4.542, 3.9, 29.319], ["Si", 2.343, 0.091, 30.097], ["Si", 2.343, 3.9, 30.097], ["Si", 2.343, 7.708, 30.097], ["Si", 5.641, 1.995, 30.097], ["Si", -0.956, 5.804, 30.097], ["Si", 1.173, 1.898, 17.522], ["Si", 1.214, 5.892, 17.707], ["Si", 4.488, 0.021, 17.566], ["Ni", 3.307, 1.766, 16.692], ["Ni", 0.018, 0.091, 16.695], ["Ni", -0.061, 3.538, 16.417], ["Ni", 0.209, 7.655, 16.669], ["Si", 5.404, 1.806, 15.791], ["Si", -1.353, 6.15, 15.899], ["Si", -1.105, 9.413, 15.985], ["Si", 2.158, 3.612, 15.908], ["Si", 2.299, 7.753, 15.817], ["Si", 3.277, 5.728, 14.057], ["Si", 0.014, 0.01, 14.37], ["Si", -0.019, 3.759, 14.232], ["Si", 0.057, 7.637, 14.358], ["Si", 3.3, 1.854, 14.383], ["Ni", 2.226, 3.779, 13.513], ["Ni", 2.188, 7.687, 13.42], ["Ni", 5.459, 1.849, 13.437], ["Ni", -1.063, 5.73, 13.509], ["Ni", -1.114, 9.512, 13.538], ["Si", 4.418, 3.794, 12.738], ["Si", -2.185, 7.631, 12.726], ["Si", 1.089, 1.897, 12.739], ["Si", 1.097, 5.718, 12.739], ["Si", 4.353, 0.001, 12.687], ["Si", 0.085, 3.885, 19.572], ["Si", 0.064, 7.701, 19.07], ["Si", 3.439, 1.982, 19.044], ["Si", 3.508, 5.774, 19.465], ["Si", -3.152, 9.497, 19.034], ["Ni", 4.473, 3.786, 20.186], ["Ni", -2.04, 7.715, 20.066], ["Ni", 1.224, 1.951, 19.906], ["Ni", 1.312, 5.871, 20.103], ["Ni", 4.535, 0.04, 19.91], ["Si", -0.956, 5.804, 20.809], ["Si", 2.361, 0.099, 20.681], ["Si", 2.304, 3.866, 20.776], ["Si", 2.355, 7.765, 20.773], ["Si", 5.626, 1.884, 20.694], ["Si", 1.24, 1.968, 22.261], ["Si", 1.256, 5.836, 22.373], ["Si", 4.538, 0.081, 22.262], ["Si", 4.521, 3.878, 22.409], ["Si", -2.055, 7.73, 22.334], ["Ni", 5.652, 1.965, 23.079], ["Ni", -0.965, 5.806, 23.125], ["Ni", 2.362, 0.103, 23.079], ["Ni", 2.305, 3.889, 23.118], ["Ni", 2.351, 7.738, 23.135], ["Si", 0.127, 3.883, 23.879], ["Si", 0.143, 7.72, 23.878], ["Si", 3.446, 1.992, 23.873], ["Si", 3.428, 5.806, 23.872], ["Si", 0.166, 0.097, 23.881], ["C", 3.937, 4.976, 17.862], ["C", -1.357, 4.918, 17.328], ["C", 2.819, 5.175, 16.883], ["C", -0.12, 4.635, 17.94], ["C", 3.336, 6.192, 15.867]]}, "run_times": ["r²SCAN relaxation of a bulk crystal, in our DFT code (3 atoms): 9 s on 16 vCPUs (AMD EPYC).", "r²SCAN relaxation of the bulk crystals on their common plane lattice, in our DFT code (3 atoms): 6 s on 16 vCPUs (AMD EPYC).", "search for the stack's forms with the learned potentials PET-MAD-XS and PET-MAD, 7 runs (122 to 134 atoms): 2,334 to 4,788 s each on 16 vCPUs (AMD EPYC).", "r²SCAN relaxation of the stack, in our DFT code, 13 runs (119 to 134 atoms): 271 to 2,539 s each on 16 vCPUs (AMD EPYC, Intel Xeon).", "r²SCAN single point of a strained bulk crystal, in our DFT code (3 atoms): 24 s on 16 vCPUs (Intel Xeon).", "r²SCAN single point, in our DFT code, 2 runs (122 to 134 atoms): 970 to 1,274 s each on 32 vCPUs (AMD EPYC 9755, Intel Xeon).", "search for the weakest cut with the learned potentials PET-MAD-XS and PET-MAD, 2 runs (122 atoms): 442 to 657 s each on 16 vCPUs (AMD EPYC).", "r²SCAN relaxation of one of the parted halves, in our DFT code, 12 runs (57 to 65 atoms): 56 to 372 s each on 16 vCPUs (AMD EPYC, Intel Xeon).", "r²SCAN single point, in our DFT code, 2 runs (60 to 62 atoms): 439 to 1,348 s each on 16 vCPUs (AMD EPYC, Intel Xeon).", "PBEsol relaxation of a bulk crystal, in our DFT code (3 atoms): 8 s on 16 vCPUs (AMD EPYC).", "PBEsol single point, in our DFT code, 2 runs (60 to 62 atoms): 300 to 1,006 s each on 16 vCPUs (AMD EPYC, Intel Xeon).", "RPBE relaxation of a bulk crystal, in our DFT code (3 atoms): 15 s on 16 vCPUs (AMD EPYC).", "RPBE single point, in our DFT code, 2 runs (60 to 62 atoms): 216 to 350 s each on 16 vCPUs (AMD EPYC, Intel Xeon).", "PBEsol single point, in our DFT code (122 atoms): 29 s on one H100.", "RPBE single point, in our DFT code (122 atoms): 25 s on one H100.", "r²SCAN transmission in our DFT code, 3 runs (212 to 224 atoms): 66 to 288 s each on one H100.", "PBEsol transmission in our DFT code (212 atoms): 57 s on one H100.", "LAK transmission in our DFT code (212 atoms): 96 s on one H100."]}